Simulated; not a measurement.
{"material": "amorphous Ta₀.₆Si₀.₄O₁.₄N₀.₆ on 4H-SiC", "family": "amorphous insulators on GaN and silicon carbide", "design": {"channel": "4H-SiC", "host": "Ta", "guest": "Si", "share": 0.4, "nitrogen": 0.3}, "what": "one cell of amorphous Ta₀.₆Si₀.₄O₁.₄N₀.₆", "formula": "Ta21N21O49Si14", "method": "Quenched from the melt with the learned potential PET-MAD, which also gave the vibrations, and relaxed with its cell in r²SCAN (our DFT code). The gap with vibrations is from one snapshot, so its difference from the gap at rest is noisy. A gap is at Γ. It passes over one filled level for every 20 anions, and up to as many empty ones that are spread over fewer than ten atoms. The optical permittivity is from r²SCAN in VASP.", "check_against_measurements": {"summary": "Barriers for holes were compared with 18 photoemission values from three groups, mostly of simple oxides on GaN. A change of insulator within one group's values was 0.63 eV off, against 1.03 eV for predicting no change, but among the metal oxides alone it was hardly better than predicting no change. Barriers for electrons failed the same check (1.6 eV off, no better than no change), and oxynitrides, the interface's own dipole and the other properties are unchecked.", "properties": {"barrier for holes": {"bar": "missed, with an error in a change of 0.63 eV, where 0.5 was allowed and predicting no change gives 1.03", "least_change_taken_as_resolved": "0.65 eV"}}, "failed": {"barrier for electrons": "an error in a change of 1.63 eV, against a bar of 0.50 and 1.60 for predicting no change"}}, "known_limit": "Against 12 measured cases on GaN and SiC, ten of this method's conduction edges were within about 0.8 eV, as often high as low. MgO's was about 3 eV too low, and that of an oxide of Al and Ti 1.5 eV too high. So a change in the barrier for electrons between insulators was no better than predicting none.", "caveats": ["By our own rule, a cell is partly crystallised if its cations' strongest Bragg peak is over half a perfect crystal's. Glassy ones have 0.15 to 0.4 of it, and some lie between.", "The hybrid's gaps of these glasses can miss those of real films by about 2 eV either way. Silica's is 9.9 eV against a measured 8.9 (Afanas'ev and Stesmans, 2000), and MgO's barriers on GaN are 2.3 eV for holes and 0.1 for electrons, against a measured 1.2 and 2.8 (Supardan and colleagues, 2019)."], "quench_ps": 13.8, "partly_crystallised": false, "density_g_cm3": 5.539, "optical_permittivity_zz": 3.952, "gap_ev": {"r2scan": 3.457, "hse06": 4.345, "dielectric_dependent_pbe0": 5.127, "dielectric_dependent_pbe0_with_vibrations": 4.674}, "cations": {"Si": {"anions_around": 4.0, "median_bond_angstrom": 1.652}, "Ta": {"anions_around": 5.19, "median_bond_angstrom": 1.96}}, "largest_force_left_ev_angstrom": 0.043, "structure_from_learned_potential": {"lattice_angstrom": [[11.599, 0.0, 0.0], [0.0, 11.599, 0.0], [0.0, 0.0, 11.599]], "sites_fractional": [["O", 0.0323, 0.1762, 0.2894], ["O", 0.2352, 0.1661, 0.1445], ["O", 0.1506, 0.5632, 0.6099], ["O", 0.3703, 0.882, 0.103], ["N", 0.4165, 0.6068, 0.6502], ["N", 0.457, 0.7199, 0.8365], ["O", 0.9636, 0.0614, 0.8242], ["Ta", 0.2303, 0.8856, 0.0083], ["Ta", 0.4868, 0.5586, 0.802], ["O", 0.6148, 0.5669, 0.5037], ["Ta", 0.9737, 0.0999, 0.9822], ["O", 0.6451, 0.3304, 0.6508], ["N", 0.1595, 0.0324, 0.9767], ["Ta", 0.98, 0.7034, 0.3829], ["Ta", 0.2003, 0.1383, 0.3005], ["O", 0.4092, 0.6439, 0.1632], ["Si", 0.6279, 0.196, 0.6949], ["O", 0.2415, 0.5438, 0.817], ["N", 0.9852, 0.5413, 0.4569], ["O", 0.3187, 0.9063, 0.8572], ["Si", 0.8664, 0.4868, 0.3922], ["Si", 0.208, 0.1692, 0.0068], ["Ta", 0.7792, 0.7761, 0.948], ["O", 0.6975, 0.7888, 0.5369], ["N", 0.4471, 0.4083, 0.2268], ["N", 0.2137, 0.3156, 0.3514], ["Ta", 0.6684, 0.6911, 0.4115], ["O", 0.6229, 0.921, 0.7262], ["O", 0.3914, 0.4165, 0.7556], ["N", 0.627, 0.8367, 0.9515], ["Si", 0.2131, 0.871, 0.4098], ["O", 0.823, 0.1858, 0.3953], ["O", 0.1771, 0.7413, 0.9369], ["N", 0.839, 0.7866, 0.093], ["Ta", 0.504, 0.5132, 0.1246], ["N", 0.8526, 0.5111, 0.685], ["Si", 0.9533, 0.9389, 0.7616], ["N", 0.0709, 0.2366, 0.9989], ["O", 0.0086, 0.6828, 0.2279], ["Si", 0.3809, 0.7333, 0.7088], ["N", 0.2376, 0.3263, 0.6025], ["N", 0.9244, 0.4486, 0.0348], ["O", 0.1241, 0.8476, 0.1249], ["Ta", 0.9644, 0.8453, 0.1758], ["Ta", 0.703, 0.472, 0.6116], ["Si", 0.7121, 0.1152, 0.4392], ["Si", 0.4645, 0.1446, 0.4093], ["N", 0.4372, 0.2767, 0.4723], ["O", 0.1734, 0.9751, 0.3258], ["N", 0.3248, 0.233, 0.9305], ["Ta", 0.4282, 0.7881, 0.2298], ["O", 0.0132, 0.2933, 0.4771], ["Ta", 0.7231, 0.9433, 0.5973], ["Ta", 0.2892, 0.4899, 0.6261], ["O", 0.5966, 0.1392, 0.3631], ["O", 0.3327, 0.5086, 0.4642], ["O", 0.9541, 0.0005, 0.108], ["O", 0.406, 0.8634, 0.6662], ["N", 0.1841, 0.4332, 0.0152], ["O", 0.6354, 0.5453, 0.7526], ["O", 0.1305, 0.76, 0.4129], ["O", 0.2267, 0.912, 0.5414], ["Ta", 0.2427, 0.9303, 0.7029], ["Si", 0.7102, 0.2411, 0.9384], ["O", 0.7928, 0.6174, 0.9099], ["O", 0.4829, 0.0405, 0.9099], ["O", 0.5659, 0.2433, 0.9548], ["O", 0.0133, 0.4061, 0.8464], ["O", 0.4297, 0.0691, 0.5246], ["O", 0.8754, 0.9522, 0.6466], ["Si", 0.1542, 0.2803, 0.4864], ["Ta", 0.8653, 0.4795, 0.8577], ["N", 0.4811, 0.1927, 0.7343], ["O", 0.7843, 0.4165, 0.4818], ["O", 0.1963, 0.1453, 0.4814], ["O", 0.8826, 0.8535, 0.8464], ["O", 0.8241, 0.1604, 0.979], ["O", 0.3711, 0.1168, 0.3112], ["Ta", 0.8045, 0.4218, 0.1431], ["O", 0.7554, 0.3672, 0.8785], ["N", 0.5727, 0.7655, 0.2973], ["Ta", 0.5155, 0.8894, 0.8488], ["N", 0.4511, 0.4872, 0.967], ["Ta", 0.3591, 0.1914, 0.6145], ["O", 0.9476, 0.737, 0.564], ["O", 0.9192, 0.8539, 0.3329], ["O", 0.7388, 0.9776, 0.4346], ["O", 0.0847, 0.9019, 0.7364], ["O", 0.2618, 0.0891, 0.7042], ["Ta", 0.9869, 0.5962, 0.6198], ["Si", 0.9399, 0.2545, 0.3595], ["Ta", 0.3078, 0.4093, 0.9198], ["Si", 0.4612, 0.1768, 0.8857], ["O", 0.2375, 0.7407, 0.7233], ["Si", 0.0511, 0.3836, 0.9846], ["O", 0.7029, 0.171, 0.8085], ["O", 0.7257, 0.3014, 0.0831], ["N", 0.8865, 0.3801, 0.2876], ["O", 0.6688, 0.5228, 0.1395], ["O", 0.334, 0.8202, 0.3545], ["Si", 0.1643, 0.6634, 0.8235], ["O", 0.0323, 0.6394, 0.786], ["Ta", 0.3618, 0.383, 0.3677], ["N", 0.8027, 0.6167, 0.3521], ["N", 0.6782, 0.1129, 0.5846]]}, "structure_after_r2scan": {"lattice_angstrom": [[10.886, 0.429, 0.155], [0.429, 12.432, 0.358], [0.155, 0.358, 11.705]], "sites_fractional": [["O", 0.0344, 0.2048, 0.2962], ["O", 0.2216, 0.1776, 0.1272], ["O", 0.1661, 0.5289, 0.639], ["O", 0.3742, 0.8603, 0.0867], ["N", 0.4294, 0.5808, 0.6652], ["N", 0.4869, 0.7149, 0.8148], ["O", 0.9277, 0.001, 0.8772], ["Ta", 0.2247, 0.884, 0.9973], ["Ta", 0.4669, 0.5619, 0.8383], ["O", 0.6309, 0.6325, 0.5253], ["Ta", 0.9496, 0.0857, 0.0003], ["O", 0.6072, 0.3604, 0.6298], ["N", 0.1504, 0.0284, 0.9835], ["Ta", 0.9617, 0.7054, 0.4021], ["Ta", 0.21, 0.1605, 0.2861], ["O", 0.4013, 0.6324, 0.1827], ["Si", 0.6215, 0.2288, 0.6638], ["O", 0.2865, 0.5934, 0.878], ["N", 0.994, 0.554, 0.4795], ["O", 0.3281, 0.8898, 0.8468], ["Si", 0.8739, 0.5031, 0.4137], ["Si", 0.191, 0.1578, 0.993], ["Ta", 0.7921, 0.7583, 0.952], ["O", 0.6844, 0.8456, 0.5146], ["N", 0.4558, 0.3916, 0.2328], ["N", 0.221, 0.3172, 0.3513], ["Ta", 0.6828, 0.7412, 0.4013], ["O", 0.6165, 0.9292, 0.7186], ["O", 0.3757, 0.4098, 0.7842], ["N", 0.6337, 0.829, 0.955], ["Si", 0.1786, 0.8992, 0.3889], ["O", 0.8192, 0.2328, 0.4027], ["O", 0.1473, 0.7706, 0.9268], ["N", 0.8717, 0.7881, 0.0848], ["Ta", 0.4998, 0.5052, 0.1386], ["N", 0.8334, 0.5391, 0.6943], ["Si", 0.9461, 0.9182, 0.7764], ["N", 0.0437, 0.2201, 0.9735], ["O", 0.0326, 0.695, 0.2584], ["Si", 0.4016, 0.715, 0.6904], ["N", 0.261, 0.3137, 0.5925], ["N", 0.9203, 0.4383, 0.0206], ["O", 0.1265, 0.8492, 0.1294], ["Ta", 0.9619, 0.8454, 0.1942], ["Ta", 0.6738, 0.5068, 0.6198], ["Si", 0.7369, 0.1351, 0.4313], ["Si", 0.489, 0.1351, 0.3855], ["N", 0.4599, 0.25, 0.4588], ["O", 0.1878, 0.0109, 0.313], ["N", 0.3173, 0.2024, 0.9168], ["Ta", 0.4042, 0.775, 0.2265], ["O", 0.0169, 0.3015, 0.4919], ["Ta", 0.7234, 0.9717, 0.5888], ["Ta", 0.3148, 0.4605, 0.6278], ["O", 0.629, 0.1268, 0.3385], ["O", 0.3691, 0.4905, 0.4715], ["O", 0.9379, 0.0016, 0.1376], ["O", 0.4094, 0.8324, 0.6253], ["N", 0.1784, 0.3938, 0.9672], ["O", 0.635, 0.5087, 0.7919], ["O", 0.0458, 0.8548, 0.3744], ["O", 0.2006, 0.9126, 0.5236], ["Ta", 0.2507, 0.9104, 0.6757], ["Si", 0.6968, 0.2354, 0.9039], ["O", 0.7762, 0.6101, 0.9343], ["O", 0.4883, 0.026, 0.8934], ["O", 0.5494, 0.2248, 0.9316], ["O", 0.9742, 0.3972, 0.8219], ["O", 0.4521, 0.0534, 0.4954], ["O", 0.8697, 0.9639, 0.6665], ["Si", 0.1649, 0.28, 0.4876], ["Ta", 0.8188, 0.4756, 0.8664], ["N", 0.4786, 0.1869, 0.7165], ["O", 0.7772, 0.447, 0.5041], ["O", 0.2102, 0.151, 0.4828], ["O", 0.8849, 0.8096, 0.8234], ["O", 0.7896, 0.1548, 0.9799], ["O", 0.3897, 0.1352, 0.287], ["Ta", 0.8224, 0.4206, 0.1614], ["O", 0.7272, 0.3582, 0.9194], ["N", 0.5574, 0.7741, 0.2907], ["Ta", 0.521, 0.8794, 0.8446], ["N", 0.4604, 0.4684, 0.9885], ["Ta", 0.3657, 0.1642, 0.59], ["O", 0.9686, 0.7343, 0.5748], ["O", 0.8327, 0.8168, 0.3296], ["O", 0.8042, 0.0149, 0.444], ["O", 0.0894, 0.909, 0.7403], ["O", 0.2878, 0.0528, 0.6845], ["Ta", 0.9903, 0.5959, 0.6431], ["Si", 0.946, 0.2859, 0.3706], ["Ta", 0.3375, 0.3603, 0.9372], ["Si", 0.4562, 0.1514, 0.8618], ["O", 0.2466, 0.7366, 0.7179], ["Si", 0.0313, 0.3605, 0.9506], ["O", 0.7171, 0.2099, 0.7705], ["O", 0.784, 0.2885, 0.163], ["N", 0.9108, 0.4135, 0.3102], ["O", 0.6708, 0.5126, 0.1519], ["O", 0.2885, 0.8129, 0.3416], ["Si", 0.1772, 0.6786, 0.8356], ["O", 0.0522, 0.6335, 0.7938], ["Ta", 0.3771, 0.3707, 0.3771], ["N", 0.808, 0.6253, 0.3651], ["N", 0.677, 0.1354, 0.5692]]}, "run_times": ["r²SCAN and HSE06 on the channel's crystal in our DFT code (8 atoms): 8 s on 16 vCPUs (Intel Xeon).", "melt, quench and vibrations of the glass with PET-MAD, 6 runs (105 atoms): 1,956 to 2,543 s each on 4 vCPUs (AMD EPYC).", "r²SCAN relaxation of the glass in our DFT code, 6 runs (105 atoms): 209 to 774 s each on 16 vCPUs (Intel Xeon).", "levels of the glass in our DFT code, once with HSE06 and twice with dielectric-dependent PBE0, 6 runs (105 atoms): 257 to 499 s each on 16 vCPUs (Intel Xeon).", "melt and quench of the insulator on the channel with PET-MAD, 10 runs (283 atoms): 594 to 4,422 s each on 16 vCPUs (AMD EPYC, Intel Xeon).", "r²SCAN relaxation of the stack in our DFT code, 10 runs (379 atoms): 228 to 555 s each on 16 vCPUs (Intel Xeon)."]}